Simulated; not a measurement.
{"formula": "LiAg2Ge", "space_group": "Fm-3m", "property": "orbital make-up of the electronic states", "method": {"name": "r²SCAN, with Löwdin's projections of the states", "program": "our DFT code", "known_error": "In our tests on 61 crystals, our DFT code and VASP agreed within 0.05 eV on a centre and 1 point on a share nine times in ten, but another choice of orbitals often changes a share by 10 to 60% of itself, and typically moves a centre by 0.1 eV, or by 0.3 for an early metal's d and 0.7 for a metal's p."}, "notes": ["Our DFT code projects the states on free atoms' orbitals, made orthogonal by Löwdin's method, and our own script averages over energy, so counts and shares are approximate.", "A shell's centre is the mean energy of the middle 80% of its filled states, over all its element's atoms, and its marks are the means around their 10% and 90% points. Its count includes its share of the bonds, so a formally empty shell has one too.", "Energies are from the Fermi level, and states are counted down to −12 eV, or −17 for Ge 4s and Ge 4p. A shell may have gaps between its marks, so its centre is a mean and needn't be a level. Weight in a distant band can pull a mark far out, and the centre too.", "Densities of states are of both spins, and are converged to about 5%, except beside narrow peaks and in dips. Those at the Fermi level are averaged over about 0.1 eV, so beside a steep edge they take in its tail.", "The rest of the states lies in shells that aren't named, such as most elements' outer s, or in no orbital, as between the atoms. Most metals' empty p shells aren't projected on, so their neighbours' counts and shares take in part of that weight."], "structure": {"cell": {"a": 6.361}, "sites": [["Li", "4a", 0, 0, 0], ["Ag", "8c", 0.25, 0.25, 0.25], ["Ge", "4b", 0.5, 0.5, 0.5]], "relaxed_in": "r²SCAN", "starting_structure": "a measured one from the Crystallography Open Database"}, "values": {"filled_shells": {"Ag 4d": {"electrons_per_atom": 9.8, "centre_eV": -5.17, "lower_mark_eV": -6.0, "upper_mark_eV": -4.0}, "Ge 4s": {"electrons_per_atom": 1.6, "centre_eV": -8.62, "lower_mark_eV": -10.1, "upper_mark_eV": -2.1}, "Ge 4p": {"electrons_per_atom": 3.5, "centre_eV": -3.1, "lower_mark_eV": -6.2, "upper_mark_eV": -0.6}}, "states_at_the_fermi_level_per_eV_per_atom": 0.24, "mean_states_per_eV_per_atom_in_ranges_from_the_fermi_level": {"−1.5 to 0 eV": 0.29, "−0.3 to 0 eV": 0.25, "0 to 0.3 eV": 0.23, "0 to 1.5 eV": 0.16}, "shares_at_the_fermi_level_percent": {"Ge 4p": 59, "Ag 4d": 13, "Ge 4s": 6, "the rest": 21}, "states_at_the_fermi_level_per_eV_per_atom_of_its_element": {"Ag 4d": 0.064, "Ge 4s": 0.06, "Ge 4p": 0.57}}, "ground_state": {"method": "r²SCAN", "program": "our DFT code", "energy_above_hull_meV_per_atom": 48, "magnetic_order": "none"}, "notes_on_the_results": {"notes": ["Within 1.5 eV of the Fermi level the density of states, per eV and atom and averaged over about 0.1 eV, is highest (0.34) at the lower end of that range. Within 1.5 eV of the Fermi level it is lowest (0.079) at +1.45 eV."]}, "run_times": {"this_property": ["Our DFT code, r²SCAN single point with density of states (4 atoms, 10×10×10 k-mesh, 18×18×18 k-mesh for the density of states): 11 s on 4 vCPUs (AMD EPYC)."]}}